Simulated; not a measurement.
{"formula": "CsClO2", "space_group": "Cmcm", "property": "band gap", "method": {"name": "HSE06, without phonons or spin–orbit coupling, but for the values that name the coupling", "program": "dft", "known_error": "In our tests on crystals other than halides to which it gave 4 to 6 eV, HSE06 missed 14 measured band gaps by 0.4 eV on average, nearly always too narrow, and 28 edges of absorption by as much, either way."}, "notes": ["Coordinates of k are in the reciprocal axes of the conventional cell."], "values": {"band_gap_eV": 4.16, "gap_type": "indirect", "valence_top_at": "Γ", "conduction_bottom_at": "zone-boundary point k = (0, 1, 0)", "least_direct_gap_eV": 4.5, "least_direct_gap_at": "zone-boundary point k = (0, 1, 0)", "band_gap_with_spin_orbit_eV": 4.16}, "structure": {"cell": {"a": 6.571, "b": 6.642, "c": 8.469}, "sites": [["Cs", "4a", 0, 0, 0], ["Cl", "4c", 0, 0.4667, 0.25], ["O", "8g", 0.1951, 0.3298, 0.25]], "relaxed_in": "r²SCAN", "starting_structure": "a calculated one from the Materials Project"}, "ground_state": {"method": "r²SCAN", "program": "dft", "energy_above_hull_meV_per_atom": 358, "band_gap_eV": 2.85, "magnetic_order": "none"}, "notes_on_the_results": {"notes": ["Spin–orbit coupling doesn't change the gap in r²SCAN on this structure, and so is taken not to change HSE06's."]}, "run_times": {"this_property": ["HSE06 single point with band energies (8 atoms, 75 k-points, bands at 6 k-points): 7 s on 16 vCPUs (AMD EPYC 9R45).", "r²SCAN+SOC single point with band energies (8 atoms, 75 k-points, with a search for the band edges over many further k-points): 7 s on 16 vCPUs (AMD EPYC).", "Together these used 3.7 vCPU-minutes.", "Of these, the runs added for a study of the band edges with spin–orbit coupling (methods run: r²SCAN+SOC) used 1.9 vCPU-minutes.", "A calculation may also rest on runs that weren't added for it."]}}